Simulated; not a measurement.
{"formula": "Ba2Sr2BiSbO", "space_group": "I4mm", "property": "quasiparticle band gap", "method": {"name": "G₀W₀ from r²SCAN, without phonons or spin–orbit coupling, but for the values that name the coupling", "program": "dft", "known_error": "In our tests on nine simple compounds of Tl, Pb or Bi, G₀W₀ from r²SCAN was 0.3 eV too wide on average with spin–orbit coupling."}, "notes": ["For the gap with spin–orbit coupling, each band edge is moved as the coupling moves it in r²SCAN.", "The DFT code gives the quasiparticle levels, and our own scripts extrapolate them in plane waves and k-points and interpolate them onto a denser mesh of k-points.", "Coordinates of k are in the reciprocal axes of the conventional cell.", "The remaining notes are on the crystal's structure and ground state.", "The ground state's two gaps alone don't show whether spin–orbit coupling has inverted the bands."], "values": {"band_gap_eV": 1.42, "gap_type": "direct", "valence_top_at": "zone-boundary point k = (0, 0, 1)", "conduction_bottom_at": "zone-boundary point k = (0, 0, 1)", "least_direct_gap_eV": 1.42, "numerical_error_eV": 0.06, "quasiparticle_weight_at_valence_top": 0.76, "quasiparticle_weight_at_conduction_bottom": 0.78, "gap_between_the_same_states_in_r²SCAN_eV": 0.82, "gap_between_the_same_states_with_bare_exchange_eV": 5.4, "band_gap_with_spin_orbit_eV": 1.01, "least_direct_gap_with_spin_orbit_eV": 1.01}, "structure": {"cell": {"a": 5.078, "c": 18.033}, "sites": [["Ba", "2a", 0, 0, 0], ["Ba", "2a", 0, 0, 0.3345], ["Sr", "4b", 0, 0.5, 0.1631], ["Bi", "2a", 0, 0, 0.798], ["Sb", "2a", 0, 0, 0.5322], ["O", "2a", 0, 0, 0.1591]], "relaxed_in": "r²SCAN+rVV10", "starting_structure": "a calculated one from the Open Quantum Materials Database"}, "ground_state": {"method": "r²SCAN+rVV10", "program": "dft", "energy_above_hull_meV_per_atom": 0, "band_gap_eV": 0.79, "band_gap_with_spin_orbit_eV": 0.37, "magnetic_order": "none"}, "notes_on_the_results": {"notes": ["G₀W₀ starts from r²SCAN without rVV10, whose gap on this structure is 0.82 eV.", "On 72 k-points, with the screening and the empty bands cut off at 100 eV, G₀W₀'s gap is an unconverged 1.26 eV. Extrapolating the mesh, from 32 and 72 points, changes that by +0.02 eV. Extrapolating the basis, by runs with harder PAW files and cutoffs of up to 260 eV on a coarser mesh, and by a remainder that is fitted to higher cutoffs in small cells, changes it by +0.14 eV. The numerical error is about ±0.06 eV, mostly from the basis.", "With the coupling, r²SCAN's least direct gap is 0.40 eV. Its bands are taken not to be inverted, since the states on the gap's two sides don't exchange their weights on the elements."]}, "run_times": {"this_property": ["G₀W₀@r²SCAN quasiparticle energies with their ground state, 4 runs (7 atoms): from 16 s (2×2×2 k-mesh, 566 bands, 100 eV screening cutoff) to 68 s (2×2×2 k-mesh, 1,164 bands, 165 eV screening cutoff) on 4 vCPUs (Intel Xeon), summing to 2.9 min.", "G₀W₀@r²SCAN quasiparticle energies with their ground state, 2 runs (7 atoms): 72 s (72 k-points, 566 bands, 100 eV screening cutoff) and 91 s (2×2×2 k-mesh, 2,258 bands, 260 eV screening cutoff) on 16 vCPUs (Intel Xeon).", "r²SCAN+rVV10 single point with band energies (7 atoms, 100 k-points, bands at 10 k-points): 12 s on 4 vCPUs (Intel Xeon).", "r²SCAN single point, 2 runs (7 atoms): 9 s (75 k-points) and 15 s (243 k-points) on 4 vCPUs (AMD EPYC).", "r²SCAN single point with band energies, 2 runs (7 atoms, 100 k-points): 12 s (bands at 3 k-points) and 21 s (bands at 61 k-points) on 4 vCPUs (AMD EPYC).", "r²SCAN+SOC single point with band energies (7 atoms, 64 k-points, with a search for the band edges over many further k-points): 25 s on 16 vCPUs (Intel Xeon).", "r²SCAN+SOC single point with band energies (7 atoms, 64 k-points, bands at 7 k-points): 23 s on 4 vCPUs (Intel Xeon).", "r²SCAN single point with band energies (7 atoms, 64 k-points, bands at 7 k-points): 9 s on 4 vCPUs (Intel Xeon).", "Together these used 68 vCPU-minutes."]}}